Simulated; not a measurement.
{"formula": "ZnC4N2H4I2", "space_group": "P2_1/m", "property": "electronic permittivity and Born charges", "method": {"name": "HSE06 perturbation theory, with the ions held, on the structure from r²SCAN+rVV10", "program": "dft", "known_error": "In our tests of HSE06 on 19 crystals without moments, the electronic permittivity was typically 2% from the measured one, and at worst 35% too low, but no tested crystal was molecular or hydrogen-bonded."}, "notes": ["The indices and the reflectance, at normal incidence, hold well below the gap and above the vibrations, and the polarisability is by Clausius and Mossotti's relation. A single permittivity is a mean over directions, and the single index and the reflectance follow from the mean electronic permittivity. The principal indices are listed lowest first, and the birefringence is their spread.", "Tensors have x along a and y in the plane of a and b, and a Born tensor is that of the atom at its site's listed position, with a row for each direction of the field. An element's sites are numbered in the structure's order.", "The structure's stability wasn't tested in HSE06.", "The values leave out spin–orbit coupling.", "The remaining notes are on the crystal's structure and ground state.", "The gap in r²SCAN+rVV10 is typically 20 to 30% too narrow, by our tests.", "With spin–orbit coupling a gap in r²SCAN+rVV10 is usually too narrow, so it needn't be nearer the real one than the gap without."], "structure": {"cell": {"a": 6.286, "b": 9.762, "c": 7.397, "beta": 110.07}, "sites": [["Zn", "2e", 0.1392, 0.25, 0.0526], ["C", "4f", 0.3063, 0.029, 0.8572], ["C", "4f", 0.4577, 0.566, 0.8325], ["N", "4f", 0.3498, 0.0947, 0.0244], ["H", "4f", 0.1493, 0.0528, 0.7424], ["H", "4f", 0.4248, 0.618, 0.696], ["I", "2e", 0.1324, 0.25, 0.3921], ["I", "2e", 0.7722, 0.25, 0.7707]], "relaxed_in": "r²SCAN+rVV10", "starting_structure": "a measured one from the Crystallography Open Database"}, "values": {"electronic_permittivity": 3.24, "refractive_index": 1.8, "principal_refractive_indices": [1.705, 1.766, 1.921], "birefringence": 0.216, "reflectance_below_the_gap": 0.082, "electronic_polarisability_Å3_per_formula_unit": 21.8, "electronic_permittivity_tensor": [[3.23, 0, 0.22], [0, 2.91, 0], [0.22, 0, 3.59]], "born_charges_e": [{"site": "Zn", "mean": 1.92, "tensor": [[2.01, 0, 0], [0, 1.59, 0], [0.04, 0, 2.15]]}, {"site": "C1", "mean": 0.08, "tensor": [[0.3, -0.12, -0.25], [0.23, 0.03, 0.05], [0.6, -0.61, -0.09]]}, {"site": "C2", "mean": 0.08, "tensor": [[-0.08, -0.39, 0.08], [0.06, 0.25, 0.13], [-0.71, -0.47, 0.06]]}, {"site": "N", "mean": -0.59, "tensor": [[-0.8, 0.21, 0.26], [0.31, -0.79, 0.06], [0.2, 0.08, -0.16]]}, {"site": "H1", "mean": 0.19, "tensor": [[0.2, -0.01, 0], [-0.04, 0.23, -0.05], [-0.06, -0.03, 0.16]]}, {"site": "H2", "mean": 0.19, "tensor": [[0.22, 0.02, -0.02], [-0.01, 0.14, -0.02], [0.01, 0.01, 0.2]]}, {"site": "I1", "mean": -0.98, "tensor": [[-0.82, 0, 0.04], [0, -0.68, 0], [0.03, 0, -1.43]]}, {"site": "I2", "mean": -0.85, "tensor": [[-0.87, 0, -0.19], [0, -0.63, 0], [-0.15, 0, -1.06]]}]}, "ground_state": {"method": "r²SCAN+rVV10", "program": "dft", "energy_above_hull_meV_per_atom": 201, "magnetic_order": "none"}, "run_times": {"this_property": ["HSE06 single point (26 atoms, 12 k-points): 24 s on 16 vCPUs (Intel Xeon).", "HSE06 DFPT permittivity and Born charges with their ground state (26 atoms, 12 k-points, further k-points of its own for the field's response): 98 s on 32 vCPUs (Intel Xeon).", "Together these used 59 vCPU-minutes."]}}